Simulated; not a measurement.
{"material": "amorphous Al₇₇La₂₃ oxynitride with 24% N", "nominal_atomic_percent": {"Al": 32.92, "La": 9.83, "N": 13.74, "O": 43.51}, "how_its_cells_were_made": "The learned potential PET-MAD-S 1.6 cooled 6 melts of about 102 atoms (starting temperature 3500 to 4200 K) at 77 to 93 K/ps, with its pressure corrected to DFT's, to 45% of their starting temperature, and then to 300 K in a few ps. VASP, in r²SCAN+rVV10 without spin, then relaxed each glass's atoms and volume at 0 K. Springs kept the hot anions from pairing. So fast a quench leaves more disorder than a real glass has, and the composition may really crystallise or unmix.", "cells": 6, "density": {"method": "The volume that VASP's r²SCAN+rVV10 gave after the learned potential's quench.", "known_error": "It was 4% from the measured density (root mean square) in 45 oxide glasses and dense films.", "g_per_cm3": 4.06}, "thermal_conductivity": {"method": "Calculated by the harmonic theory of Allen and Feldman, in r²SCAN+rVV10 without spin, by our plane-wave PAW DFT code. That relaxed each cell's atoms again at its volume, to 0.003 eV/Å, and found its force constants by perturbation theory, at 500 eV and Γ. They were interpolated to 4×4×4 wavevectors, with the long-ranged forces of the Born charges. A mode's diffusivity sums its couplings to the others by the heat flux, and we gave that sum's delta function a Gaussian's standard deviation of 1.3 to 1.4 meV, which is four spacings of the lower half of the modes. The modes have Bose–Einstein statistics, and the structure is frozen at every temperature. Anharmonicity, the long free paths of sound waves, any electrons' heat and a film's interfaces are left out.", "known_error": "It usually reads low, and it failed its check on films. For about 55 bulk oxide glasses at room temperature, it gave a median 0.8 of the measured value, and 0.65 to 1.1 for eight in ten. About a quarter of those were measured as diffusivities, which we multiplied by our own heat capacities. For 19 oxide and nitride films the median was 0.8 too, but that range was 0.5 to 1.6, and it predicted the changes between one laboratory's films no better than assuming none. In–Zn and In–Ga–Zn oxides read 0.45 to 0.75, and no oxide of Hf or Zr could be checked. Other temperatures are nearly unchecked, and the cold values can be much lower still, as Si₃N₄'s was at 100 K.", "numerical_tests": "In tests on three to fourteen oxide cells each, other k-points, a higher cutoff or HSE06 moved the value at 300 K by under 2%. Twice the atoms moved Al₂O₃'s by 2%, and SiO₂'s by −1 ± 8%. VASP's force constants, with our own sum, agreed within 3% in two cells.", "at_300_k_w_per_m_k": 0.989, "its_standard_error_over_the_cells": 0.02, "by_cell_at_300_k_w_per_m_k": {"1": 0.944, "2": 0.97, "3": 0.982, "4": 1.06, "5": 1.0, "6": 0.973}, "thermal_diffusivity_at_300_k_mm2_per_s": 0.448, "by_temperature_w_per_m_k": {"100 K": 0.41, "150 K": 0.625, "200 K": 0.786, "250 K": 0.903, "300 K": 0.989, "400 K": 1.1, "500 K": 1.16, "600 K": 1.2}}, "minimum_thermal_conductivity": {"method": "Cahill and Pohl's formula, for comparison, with the speeds of sound from Voigt's averages of VASP's r²SCAN+rVV10 elastic constants. For those a learned potential proposed how the ions follow a strain.", "known_error": "For about 75 oxides and nitrides, the value at 300 K was a median 1.0 times the measured one, and 0.7 to 1.6 for eight in ten. Such cells' Young's moduli average about a fifth under the measured ones, so the speeds are probably a tenth low.", "longitudinal_and_transverse_speeds_km_per_s": [6.46, 3.44], "at_300_k_w_per_m_k": 1.1, "at_high_temperature_w_per_m_k": 1.4}, "thermodynamics": {"method": "Our harmonic sums over the same r²SCAN+rVV10 modes of our DFT code, at constant volume.", "known_error": "They weren't checked against measurements. They leave out anharmonicity, expansion, the glass transition and the configurational entropy.", "heat_capacity_j_per_g_k": {"100 K": 0.192, "150 K": 0.307, "200 K": 0.404, "250 K": 0.482, "300 K": 0.544, "400 K": 0.627, "500 K": 0.677, "600 K": 0.709}, "vibrational_entropy_at_300_k_j_per_k_and_mole_of_atoms": 16.2, "zero_point_energy_mev_per_atom": 82.4}, "vibrations": {"method": "Our sums over the same harmonic r²SCAN+rVV10 modes and Allen–Feldman diffusivities of our DFT code, with the cells pooled. A participation ratio is 1 where all atoms share a mode's energy equally.", "known_error": "They weren't checked against measurements. In four cells of various glasses, VASP's wavenumbers agreed within about 5 cm⁻¹ (root mean square). So small a cell describes the lowest band poorly, and overstates a localised mode's participation ratio.", "columns": ["per cent of the modes", "their mean diffusivity in mm²/s", "per cent of the conductivity at 300 K", "their mean participation ratio at Γ", "per cent of the infrared intensity at Γ, by the Born charges of every cell"], "by_wavenumber_per_cm": {"0 to 100": [6.5, 0.586, 12.3, 0.12, 1.3], "100 to 200": [13.1, 0.495, 20.3, 0.35, 4.9], "200 to 300": [15.1, 0.533, 23.3, 0.46, 6.7], "300 to 400": [14.2, 0.517, 19.1, 0.45, 10.1], "400 to 500": [11.3, 0.419, 10.8, 0.42, 10.3], "500 to 600": [9.9, 0.314, 5.9, 0.35, 12.4], "600 to 700": [10.3, 0.239, 3.8, 0.29, 19.7], "700 to 800": [9.3, 0.225, 2.6, 0.23, 20.2], "800 to 900": [7.4, 0.228, 1.6, 0.17, 10.9], "900 to 1000": [2.7, 0.169, 0.3, 0.06, 3.4], "1000 to 1100": [0.2, 0.016, 0.0, 0.02, 0.2]}}, "dielectric_response": {"method": "Perturbation theory in r²SCAN+rVV10 by our DFT code, on a shifted 2×2×2 mesh, with the ions' part from the harmonic modes at Γ. One soft mode can dominate that part in a cell, so these are medians over every cell.", "known_error": "These weren't themselves checked against measurements. In 356 oxide cells both constants were a median 2% above those of a method in VASP, whose static constant erred by about 25% against measured oxides. That one was 1.6 to 1.8 times too high for five of nine films with much La or Zr, and only 0.4 to 0.6 of the four highest measured constants, those of Nb₂O₅, SrTa₂O₆, LaLuO₃ and a bismuth borate.", "electronic_dielectric_constant": 3.56, "static_dielectric_constant": 13.4, "mean_born_charges_e": {"Al": 2.62, "La": 3.98, "N": -2.38, "O": -2.12}}, "run_times": ["r²SCAN+rVV10 relaxation, perturbation theory with a field and Allen–Feldman sums in our DFT code, 6 runs (98 to 103 atoms): 395 to 462 s each on 16 vCPUs (AMD EPYC)."]}